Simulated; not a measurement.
{"formula": "La3NiCu2", "space_group": "Pnma", "property": "electric field gradients and quadrupole couplings", "method": {"name": "r²SCAN", "program": "our DFT code", "known_error": "In our tests on 74 crystals, 83 quadrupole couplings of various elements lay typically 10% from the measured ones, and within 25% four times in five, though small ones can be far off."}, "notes": ["The gradients are for atoms at rest. Vzz is the tensor's principal value of largest size. A coupling is the size of eQVzz/h, for the isotope's tabulated quadrupole moment Q (Stone, IAEA, INDC(NDS)-0833, 2021). A site's number counts its element's sites in the structure's order.", "The gradient at Ni is less sure than the known error says. In our repeats of gradients over 0.3 × 10²¹ V/m² that passed our other checks, our DFT code's and VASP's sizes differed by over a quarter at 17 of 48 sites of Ni and 12 of 44 of Ir, against 4% of all others.", "At La1, La2, La3 and Ni, a coarser mesh of k-points may change the gradient by up to a quarter, or by 0.04 × 10²¹ V/m² where it is small."], "values": {"sites": {"La1": {"Vzz_1e21_V_per_m2": 11.4, "asymmetry": 0.18, "isotope": "139La", "quadrupole_coupling_size_MHz": 56.6, "highest_NQR_line_MHz": 12.1}, "La2": {"Vzz_1e21_V_per_m2": 10.0, "asymmetry": 0.76, "isotope": "139La", "quadrupole_coupling_size_MHz": 50.0, "highest_NQR_line_MHz": 10.1}, "La3": {"Vzz_1e21_V_per_m2": 10.8, "asymmetry": 0.34, "isotope": "139La", "quadrupole_coupling_size_MHz": 53.7, "highest_NQR_line_MHz": 11.4}, "Ni": {"Vzz_1e21_V_per_m2": 5.96, "asymmetry": 0.36, "isotope": "61Ni", "quadrupole_coupling_size_MHz": 23.3, "highest_NQR_line_MHz": 11.9}, "Cu1": {"Vzz_1e21_V_per_m2": -4.29, "asymmetry": 0.26, "Vzz_axis": "at 18° to its shortest bond (to Ni)", "isotope": "63Cu", "quadrupole_coupling_size_MHz": 22.8, "highest_NQR_line_MHz": 11.5}, "Cu2": {"Vzz_1e21_V_per_m2": 6.43, "asymmetry": 0.04, "Vzz_axis": "at 89° to its shortest bond (to Ni)", "isotope": "63Cu", "quadrupole_coupling_size_MHz": 34.2, "highest_NQR_line_MHz": 17.1}}}, "structure": {"cell": {"a": 12.647, "b": 4.386, "c": 10.611}, "sites": [["La", "4c", 0.0609, 0.25, 0.1227], ["La", "4c", 0.2324, 0.25, 0.8008], ["La", "4c", 0.3935, 0.25, 0.0685], ["Ni", "4c", 0.1206, 0.25, 0.3728], ["Cu", "4c", 0.2878, 0.25, 0.5022], ["Cu", "4c", 0.4789, 0.25, 0.8053]], "relaxed_in": "r²SCAN", "starting_structure": "a calculated one from the Alexandria database"}, "ground_state": {"method": "r²SCAN", "program": "our DFT code", "energy_above_hull_meV_per_atom": 36, "magnetic_order": "none"}, "notes_on_the_results": {"notes": ["By Löwdin's projections, Cu1's d orbitals hold 9.71 electrons, and dxy + dx²−y² − (dxz + dyz)/2 − dz² is −0.01, with z along the axis of Vzz; Cu2's d orbitals hold 9.68 electrons, and dxy + dx²−y² − (dxz + dyz)/2 − dz² is 0.00, with z along the axis of Vzz. These counts move charge from anions to cations, so they compare only between sites with like neighbours, and to about 0.03 electron. A positive imbalance makes Vzz more positive, but uneven p orbitals, which aren't counted, often outweigh it."]}, "run_times": {"this_property": ["Our DFT code, r²SCAN single point with electric field gradients, 2 runs (24 atoms): 38 s (360 k-points) and 72 s (162 k-points) on 16 vCPUs.", "Our DFT code, r²SCAN single point (24 atoms, 162 k-points): 80 s on 16 vCPUs (Intel Xeon).", "Together these used 51 vCPU-minutes."]}}